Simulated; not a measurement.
{"formula": "Gd2Hf2O7", "space_group": "Fd-3m", "property": "shifts of the vibrations at Γ with pressure", "method": {"name": "harmonic modes at Γ, from force constants by displacements in r²SCAN, in cells with 2% less and more volume, with the shape and atoms relaxed, in the same magnetic order", "program": "The DFT code, with our own scripts for the modes and their slopes", "known_error": "We haven't tested a magnet's slopes against measurement, but in 14 insulators without moments, half of 62 measured slopes, all under 10 cm⁻¹ per GPa, were met within 0.4."}, "notes": ["A Grüneisen parameter is −d ln ν/d ln V, and a slope is that times the frequency over the bulk modulus, both at zero pressure and 0 K.", "Under 50 cm⁻¹ neither a Grüneisen parameter nor a slope counts as a value, since a small error in the forces can change them much.", "In our tests, two codes' Grüneisen parameters differed by up to 0.15 for lines above 170 cm⁻¹, and mostly by up to 0.4 for those from 90 to 150, and none under 90 was compared. For a line near 90 cm⁻¹ that pressure softens fast, they were −5.9 and −4.4.", "Polar modes are taken at their transverse frequencies.", "The magnetic order lowers the symmetry, and so splits some lines. Their means are given.", "The values leave out spin–orbit coupling.", "The remaining notes are on the crystal's structure and ground state.", "The gap in r²SCAN is typically 20 to 30% too narrow, by our tests.", "r²SCAN can choose the wrong magnetic order, or give one to a crystal that really has none."], "caution": "Some of these results are doubtful; see the notes after them.", "structure": {"origin_choice": 2, "cell": {"a": 10.536}, "sites": [["Gd", "16c", 0, 0, 0], ["Hf", "16d", 0.5, 0.5, 0.5], ["O", "8a", 0.125, 0.125, 0.125], ["O", "48f", 0.4139, 0.125, 0.125]], "relaxed_in": "r²SCAN", "starting_structure": "a calculated one from the Materials Project"}, "values": {"highest_mode_slope_cm-1_per_GPa": 4.5, "highest_mode_gruneisen_parameter": 1.04, "least_gruneisen_parameter_of_modes_from_50_cm-1": 0.8, "modes": [{"frequency_cm-1": 35, "symmetry": "T2u", "allowed_in": "neither Raman nor infrared", "gruneisen_parameter": null, "slope_cm-1_per_GPa": null, "kinetic_energy_and_motion": "Gd 99%"}, {"frequency_cm-1": 74, "symmetry": "T1u", "allowed_in": "infrared", "gruneisen_parameter": 5.0, "slope_cm-1_per_GPa": 2.0, "kinetic_energy_and_motion": "Gd 49%, Hf 43%"}, {"frequency_cm-1": 77, "symmetry": "Eu", "allowed_in": "neither Raman nor infrared", "gruneisen_parameter": 7.8, "slope_cm-1_per_GPa": 3.3, "kinetic_energy_and_motion": "Gd 90%"}, {"frequency_cm-1": 102, "symmetry": "T2u", "allowed_in": "neither Raman nor infrared", "gruneisen_parameter": 1.4, "slope_cm-1_per_GPa": 0.8, "kinetic_energy_and_motion": "Hf 96%"}, {"frequency_cm-1": 105, "symmetry": "Eu", "allowed_in": "neither Raman nor infrared", "gruneisen_parameter": 2.3, "slope_cm-1_per_GPa": 1.3, "kinetic_energy_and_motion": "Hf 51%, O 47%"}, {"frequency_cm-1": 114, "symmetry": "T1u", "allowed_in": "infrared", "gruneisen_parameter": 2.5, "slope_cm-1_per_GPa": 1.6, "kinetic_energy_and_motion": "Gd 80%"}, {"frequency_cm-1": 160, "symmetry": "T1u", "allowed_in": "infrared", "gruneisen_parameter": 1.2, "slope_cm-1_per_GPa": 1.1, "kinetic_energy_and_motion": "Hf 63%, O 23%"}, {"frequency_cm-1": 208, "symmetry": "A2u", "allowed_in": "neither Raman nor infrared", "gruneisen_parameter": 1.69, "slope_cm-1_per_GPa": 1.9, "kinetic_energy_and_motion": "Hf 71%, Gd 25%"}, {"frequency_cm-1": 211, "symmetry": "T1u", "allowed_in": "infrared", "gruneisen_parameter": 1.56, "slope_cm-1_per_GPa": 1.8, "kinetic_energy_and_motion": "O 95%"}, {"frequency_cm-1": 232, "symmetry": "A2u", "allowed_in": "neither Raman nor infrared", "gruneisen_parameter": 0.8, "slope_cm-1_per_GPa": 1.0, "kinetic_energy_and_motion": "Gd 64%, Hf 29%"}, {"frequency_cm-1": 243, "symmetry": "T1g", "allowed_in": "neither Raman nor infrared", "gruneisen_parameter": 1.77, "slope_cm-1_per_GPa": 2.4, "kinetic_energy_and_motion": "O 100%"}, {"frequency_cm-1": 290, "symmetry": "T1u", "allowed_in": "infrared", "gruneisen_parameter": 2.01, "slope_cm-1_per_GPa": 3.2, "kinetic_energy_and_motion": "O 56%, Hf 33%"}, {"frequency_cm-1": 296, "symmetry": "T2u", "allowed_in": "neither Raman nor infrared", "gruneisen_parameter": 1.61, "slope_cm-1_per_GPa": 2.6, "kinetic_energy_and_motion": "O 98%"}, {"frequency_cm-1": 311, "symmetry": "T2g", "allowed_in": "Raman", "gruneisen_parameter": 1.91, "slope_cm-1_per_GPa": 3.3, "kinetic_energy_and_motion": "O 100%"}, {"frequency_cm-1": 335, "symmetry": "Eg", "allowed_in": "Raman", "gruneisen_parameter": 1.92, "slope_cm-1_per_GPa": 3.5, "kinetic_energy_and_motion": "O 100%"}, {"frequency_cm-1": 337, "symmetry": "Eu", "allowed_in": "neither Raman nor infrared", "gruneisen_parameter": 1.3, "slope_cm-1_per_GPa": 2.4, "kinetic_energy_and_motion": "O 51%, Hf 41%"}, {"frequency_cm-1": 367, "symmetry": "A2u", "allowed_in": "neither Raman nor infrared", "gruneisen_parameter": 1.03, "slope_cm-1_per_GPa": 2.1, "kinetic_energy_and_motion": "O 90%"}, {"frequency_cm-1": 381, "symmetry": "T1u", "allowed_in": "infrared", "gruneisen_parameter": 1.75, "slope_cm-1_per_GPa": 3.6, "kinetic_energy_and_motion": "O 93%"}, {"frequency_cm-1": 407, "symmetry": "T2g", "allowed_in": "Raman", "gruneisen_parameter": 1.42, "slope_cm-1_per_GPa": 3.2, "kinetic_energy_and_motion": "O 100%"}, {"frequency_cm-1": 503, "symmetry": "A1g", "allowed_in": "Raman", "gruneisen_parameter": 1.06, "slope_cm-1_per_GPa": 2.9, "kinetic_energy_and_motion": "O 100%"}, {"frequency_cm-1": 526, "symmetry": "T2g", "allowed_in": "Raman", "gruneisen_parameter": 1.19, "slope_cm-1_per_GPa": 3.5, "kinetic_energy_and_motion": "O 100%"}, {"frequency_cm-1": 530, "symmetry": "T1u", "allowed_in": "infrared", "gruneisen_parameter": 1.44, "slope_cm-1_per_GPa": 4.2, "kinetic_energy_and_motion": "O 96%; stretches Hf–O"}, {"frequency_cm-1": 612, "symmetry": "T2u", "allowed_in": "neither Raman nor infrared", "gruneisen_parameter": 1.47, "slope_cm-1_per_GPa": 4.9, "kinetic_energy_and_motion": "O 99%; stretches Hf–O"}, {"frequency_cm-1": 614, "symmetry": "T1g", "allowed_in": "neither Raman nor infrared", "gruneisen_parameter": 1.44, "slope_cm-1_per_GPa": 4.8, "kinetic_energy_and_motion": "O 100%; stretches Hf–O"}, {"frequency_cm-1": 790, "symmetry": "T2g", "allowed_in": "Raman", "gruneisen_parameter": 1.04, "slope_cm-1_per_GPa": 4.5, "kinetic_energy_and_motion": "O 100%; stretches Hf–O"}], "bulk_modulus_GPa": 182}, "ground_state": {"method": "r²SCAN", "program": "dft", "energy_above_hull_meV_per_atom": 0, "magnetic_order": "antiferromagnetic"}, "notes_on_the_results": {"notes": ["The line at 35 cm⁻¹ would turn imaginary within the range of volume, so its slope holds only close to the relaxed crystal.", "A separate calculation of its harmonic spectrum, by frozen waves, found no imaginary mode at its own wavevectors."]}, "run_times": {"this_property": ["r²SCAN relaxation in a fixed cell, 5 runs (22 atoms, 5×5×5 k-mesh, spin-polarised): from 19 s (1 step) to 43 s (3 steps) on 16 vCPUs (AMD EPYC), summing to 2.4 min.", "r²SCAN finite-difference Γ-point phonons with their ground state, 3 runs (22 atoms, 3×3×3 k-mesh, spin-polarised): 4.5 to 5.3 min each on 16 vCPUs (AMD EPYC), summing to 14 min.", "Together these used 4.5 vCPU-hours."]}}